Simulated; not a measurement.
{"formula": "C8H10N4O2", "space_group": "P-1", "property": "effective masses", "method": {"name": "r²SCAN+rVV10 without spin–orbit coupling or phonons, as the bare bands' conductivity masses, averaged over each edge's carriers at 300 K", "program": "The DFT code and BoltzTraP2 26.3.1"}, "notes": ["A carrier's mass is the harmonic mean over directions.", "The distance to the next band is the least at one k-point, among the states within 0.1 eV of the edge.", "Coordinates of k are in the reciprocal axes of the conventional cell."], "caution": "The crystal's structure or ground state is in some doubt; see the notes after the results.", "values": {"electron_mass_mₑ": 4.7, "electron_masses_by_direction_mₑ": {"at 3° from [111]": 1.9, "at 5° from [11−1]": 10, "at 10° from [1−10]": 35}, "electron_density_of_states_mass_mₑ": 7.6, "effective_density_of_conduction_states_at_300_K_per_cm3": 5.3e+20, "conduction_bottom_at": "near k = (0.25, −0.22, 0.02)", "distance_to_the_next_conduction_band_eV": 0.03, "hole_mass_mₑ": 3.3, "hole_masses_by_direction_mₑ": {"at 7° from [101]": 1.2, "at 18° from [110]": 13, "at 23° from [1−1−1]": 34}, "hole_density_of_states_mass_mₑ": 6.5, "effective_density_of_valence_states_at_300_K_per_cm3": 4.2e+20, "valence_top_at": "Γ", "distance_to_the_next_valence_band_eV": 0.17}, "structure": {"cell": {"a": 5.835, "b": 7.307, "c": 10.088, "alpha": 100.83, "beta": 92.8, "gamma": 94.26}, "sites": [["C", "2i", 0.0692, 0.3781, 0.1535], ["C", "2i", 0.0891, 0.8444, 0.0931], ["C", "2i", 0.1404, 0.2293, 0.9254], ["C", "2i", 0.1606, 0.6993, 0.8677], ["C", "2i", 0.2178, 0.3408, 0.0475], ["C", "2i", 0.2395, 0.8093, 0.99], ["C", "2i", 0.2486, 0.7253, 0.5071], ["C", "2i", 0.3499, 0.2746, 0.5699], ["H", "2i", 0.1435, 0.6113, 0.5364], ["H", "2i", 0.2541, 0.1987, 0.8438], ["H", "2i", 0.2761, 0.6705, 0.7869], ["H", "2i", 0.1336, 0.8122, 0.4629], ["H", "2i", 0.2505, 0.356, 0.6446], ["H", "2i", 0.3477, 0.8084, 0.5948], ["H", "2i", 0.2848, 0.281, 0.4678], ["H", "2i", 0.3341, 0.1282, 0.5809], ["H", "2i", 0.3935, 0.4024, 0.0628], ["H", "2i", 0.4158, 0.869, 1.0067], ["O", "2i", 0.0344, 0.9996, 0.3078], ["O", "2i", 0.3801, 0.0124, 0.2378], ["N", "2i", 0.1302, 0.4918, 0.2788], ["N", "2i", 0.1725, 0.9589, 0.2203], ["N", "2i", 0.3477, 0.5419, 0.2957], ["N", "2i", 0.4107, 0.6526, 0.4098]], "relaxed_in": "r²SCAN+rVV10", "starting_structure": "a measured one from the Crystallography Open Database"}, "ground_state": {"method": "r²SCAN+rVV10", "program": "dft", "energy_above_hull_meV_per_atom": 390, "magnetic_order": "none"}, "notes_on_the_results": {"notes": ["The remaining notes are on the crystal's structure and ground state.", "Its volume ends 10% smaller than in the measured structure from which it began. The calculation leaves out thermal and zero-point expansion.", "In our tests on crystals of molecules, so narrow a gap in r²SCAN+rVV10 was typically 25 to 40% narrower than HSE06's, which may itself be too narrow."], "on_the_method": {"known_error": "We have no test on crystals of molecules or on bands as narrow as its electrons' and holes', whose masses depend strongly on the functional, and whose real carriers often hop as small polarons."}}, "run_times": {"this_property": ["r²SCAN+rVV10 single point with band energies, 6 runs (48 atoms, 24 k-points): from 9 s (bands at 1 k-point) to 43 s (bands at 320 k-points) on 16 vCPUs, summing to 2.8 min.", "BoltzTraP2, band interpolation and Boltzmann transport (48 atoms, 4 bands, 608 irreducible k-points): 5 s on 4 vCPUs (AMD EPYC).", "Together these used 44 vCPU-minutes."]}}